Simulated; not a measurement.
{"material": "Pt(111) on BeAl₂O₄(101) (olivine structure)", "family": "metal films on oxides and halides", "design": {"metal": "Pt(111)", "substrate": "BeAl2O4(101)"}, "interface": "Pt(111) on BeAl₂O₄(101) (olivine structure)", "metal_structure": "fcc", "model": "A clean film on a clean face, at 0 K. It is strained to a common cell with at least six of its atoms to a layer, and never to a smaller one or a multiple of that, even where the two lattices match, so it usually meets the face at many different sites. The work of adhesion is the work to part them, or twice the metal's surface energy if that is less. The contact angle follows from it by the Young–Dupré equation.", "method": "r²SCAN+rVV10 with PAW at 450 eV, in the DFT code. The learned potential PET-MAD searched for the face's reconstruction and the film's placing, and DFT relaxed the lowest that it found, with the ceramic's lower half held and the film's outer layers rigid. There is no dipole correction. Each material's crystal and surface energy, and an insulator's band edges, were calculated once beforehand, and aren't among this design's timed runs.", "check_against_measurements": {"summary": "The work of adhesion was compared with published wetting, mostly read at second hand (Harding 1970, Ogino 1973, Li 1992, Gladkikh 2015, and others). Nearly all is of liquid drops, whose works were divided by 0.78, the median ratio of the liquids' measured tensions to the calculated surface energies. On 46 pairs, changes were 0.73 J/m² off, against 0.84 for predicting none, but changes of substrate alone were no better than predicting none, and Fe, Co and Ni on silica came out about 1 J/m² too low. So the least change is supported only for a change of metal. A single contact angle, fitted to all pairs, does better, at 0.60. Pairs that reacted in the laboratory were left out, though some are allowed here, such as Ti on MgO. The angle was not scored, and the height and the barrier are unchecked. Three pairs that were found later, on Y₂O₃ and BaTiO₃, were missed by 0.4 to 0.6 J/m², and leave those figures nearly as they are. Only 16 of the listed crystals were compared, so the rest are unchecked, as are films of Sb, Bi and compounds.", "properties": {"work of adhesion": {"bar": "missed, with an error in a change of 0.73 J/m² where at most 0.45 was allowed, and 73% of signs right where 80% were needed", "least_change_taken_as_resolved": "0.8 J/m²"}}, "failed": {"a work of adhesion's change between two substrates": "an error in a change of 0.68 J/m², against a bar of 0.45 and 0.60 for predicting no change"}}, "known_limit": "The work to part is the strained film's, while the metal's surface energy is the unstrained one. The contact angle, the cap on the work of adhesion and any interface energy therefore mix the two, and may be biased where the strain changes the film's area by over 5%, as it does in this cell. The size of that bias wasn't calculated.", "work_of_adhesion_J_per_m2": 1.16, "work_to_part_J_per_m2": 1.16, "work_to_part_before_sides_relax_J_per_m2": 1.71, "work_to_part_by_PET_MAD_J_per_m2": 0.67, "given_back_as_sides_relax_J_per_m2": {"film": 0.09, "ceramic": 0.47}, "contact_angle_degrees": 117, "metal_surface_energy_J_per_m2": 2.1, "ceramic_surface_energy_mean_of_both_faces_J_per_m2": 2.5, "first_layer_above_highest_ceramic_atom_angstrom": 1.64, "first_layer_to_nearest_ceramic_atom": {"Pt–Be": {"least_angstrom": 2.27, "mean_angstrom": 3.15, "film_atoms": 18, "film_atoms_near_the_least": 6, "near_means_within_angstrom": 0.35}, "Pt–O": {"least_angstrom": 2.2, "mean_angstrom": 2.74, "film_atoms": 18, "film_atoms_near_the_least": 6, "near_means_within_angstrom": 0.35}, "Pt–Al": {"least_angstrom": 2.63, "mean_angstrom": 3.39, "film_atoms": 18, "film_atoms_near_the_least": 3, "near_means_within_angstrom": 0.35}}, "in_the_top_angstrom_of_a_cell_of_the_bare_face": "2 Be and 4 O", "area_angstrom2": 113.3, "film_principal_strains": [0.006, -0.062], "angle_as_laid_between_film_shortest_in_plane_bond_and_face_shortest_repeat_degrees": 0.0, "k_mesh": [5, 2, 1], "electron_barrier_with_HSE06_edges_eV": 5.23, "ceramic_HSE06_gap_on_its_mesh_eV": 8.39, "barrier_range_over_the_middle_atoms_eV": 0.87, "barrier_definition": "The bulk's HSE06 conduction edge, lined up on the electrostatic potential at the slab's middle atoms, less the slab's r²SCAN+rVV10 Fermi level. The range is the span of those atoms' line-ups. That span is between single sites of a thin, relaxed slab, and isn't the mean's error. In 173 test designs the innermost atoms alone moved the mean by at most about 0.25 eV.", "bulk_HSE06_and_r2SCAN_edges_seconds_on_16_CPUs": 66, "crystals": ["BeAl₂O₄ is indexed in Pnma, with a = 9.386 Å, b = 5.464 Å, c = 4.415 Å, as DFT relaxed it. It started from the Crystallography Open Database's entry 9005861, which PET-MAD relaxed first."], "structure_relaxed_by_PET_MAD": {"cell_angstrom": [[0.0, 5.464, 0.0], [-20.745, 0.0, 0.0], [0.0, 0.0, 31.79]], "elements": ["Be", "Be", "O", "O", "O", "O", "Be", "Be", "O", "O", "O", "O", "Al", "Al", "Al", "Al", "O", "O", "O", "O", "O", "O", "O", "O", "Al", "Al", "Al", "Al", "Al", "Al", "Al", "Al", "O", "O", "O", "O", "O", "O", "O", "O", "Al", "Al", "Al", "Al", "O", "O", "O", "O", "Be", "Be", "O", "O", "O", "O", "Be", "Be", "Be", "Be", "O", "O", "O", "O", "Be", "Be", "O", "O", "O", "O", "Al", "Al", "Al", "Al", "O", "O", "O", "O", "O", "O", "O", "O", "Al", "Al", "Al", "Al", "Al", "Al", "Al", "Al", "O", "O", "O", "O", "O", "O", "O", "O", "Al", "Al", "Al", "Al", "O", "O", "O", "O", "Be", "Be", "O", "O", "O", "O", "Be", "Be", "Be", "Be", "O", "O", "O", "O", "Be", "Be", "O", "O", "O", "O", "Al", "Al", "Al", "Al", "O", "O", "O", "O", "O", "O", "O", "O", "Al", "Al", "Al", "Al", "Al", "Al", "Al", "Al", "O", "O", "O", "O", "O", "O", "O", "O", "Al", "Al", "Al", "Al", "O", "O", "O", "O", "Be", "Be", "O", "O", "O", "O", "Be", "Be", "Pt", "Pt", "Pt", "Pt", "Pt", "Pt", "Pt", "Pt", "Pt", "Pt", "Pt", "Pt", "Pt", "Pt", "Pt", "Pt", "Pt", "Pt", "Pt", "Pt", "Pt", "Pt", "Pt", "Pt", "Pt", "Pt", "Pt", "Pt", "Pt", "Pt", "Pt", "Pt", "Pt", "Pt", "Pt", "Pt", "Pt", "Pt", "Pt", "Pt", "Pt", "Pt", "Pt", "Pt", "Pt", "Pt", "Pt", "Pt", "Pt", "Pt", "Pt", "Pt", "Pt", "Pt", "Pt", "Pt", "Pt", "Pt", "Pt", "Pt", "Pt", "Pt", "Pt", "Pt", "Pt", "Pt", "Pt", "Pt", "Pt", "Pt", "Pt", "Pt"], "positions_angstrom": [[-4.685, 1.367, 5.5], [-15.057, 1.367, 5.5], [-4.823, 5.427, 5.797], [-15.195, 5.427, 5.797], [-4.823, 2.772, 5.797], [-15.195, 2.772, 5.797], [-7.535, 1.367, 6.229], [-17.907, 1.367, 6.229], [-9.052, 1.366, 6.188], [-19.424, 1.366, 6.188], [-9.594, 4.098, 6.244], [-19.966, 4.098, 6.244], [-0.918, 4.098, 6.787], [-11.29, 4.098, 6.787], [-5.936, 4.099, 6.508], [-16.309, 4.099, 6.508], [-2.63, 4.099, 6.742], [-13.003, 4.099, 6.742], [-2.621, 1.367, 6.972], [-12.994, 1.367, 6.972], [-7.116, 0.022, 6.949], [-17.489, 0.022, 6.949], [-7.116, 2.711, 6.95], [-17.488, 2.711, 6.95], [-9.011, 5.452, 7.374], [-19.384, 5.452, 7.374], [-9.011, 2.744, 7.374], [-19.384, 2.744, 7.374], [-3.685, 5.45, 7.411], [-14.057, 5.45, 7.411], [-3.685, 2.748, 7.412], [-14.057, 2.748, 7.412], [-0.466, 5.404, 7.964], [-10.838, 5.404, 7.964], [-0.466, 2.792, 7.964], [-10.838, 2.792, 7.964], [-4.872, 4.099, 7.986], [-15.244, 4.099, 7.986], [-4.85, 1.367, 8.235], [-15.222, 1.367, 8.235], [-1.513, 1.366, 8.574], [-11.885, 1.366, 8.574], [-6.643, 1.367, 8.639], [-17.016, 1.367, 8.639], [-8.539, 1.366, 8.664], [-18.912, 1.366, 8.664], [-8.842, 4.098, 8.751], [-19.215, 4.098, 8.751], [-0.083, 4.098, 8.95], [-10.455, 4.098, 8.95], [-2.877, 0.082, 9.176], [-13.25, 0.082, 9.176], [-2.877, 2.651, 9.176], [-13.249, 2.651, 9.176], [-5.576, 4.098, 9.389], [-15.948, 4.098, 9.389], [-3.826, 1.367, 9.554], [-14.198, 1.367, 9.554], [-6.537, 5.368, 9.787], [-16.91, 5.368, 9.787], [-6.537, 2.829, 9.787], [-16.91, 2.829, 9.787], [-9.226, 1.366, 10.092], [-19.598, 1.366, 10.092], [-0.539, 1.366, 10.186], [-10.911, 1.366, 10.186], [-0.815, 4.098, 10.292], [-11.187, 4.098, 10.292], [-2.761, 4.098, 10.375], [-13.133, 4.098, 10.375], [-7.964, 4.098, 10.407], [-18.336, 4.098, 10.407], [-4.586, 4.098, 10.731], [-14.959, 4.098, 10.731], [-4.471, 1.366, 10.99], [-14.843, 1.366, 10.99], [-8.955, 0.085, 11.11], [-19.328, 0.085, 11.11], [-8.955, 2.647, 11.11], [-19.328, 2.647, 11.11], [-0.453, 0.0, 11.482], [-10.825, 0.0, 11.482], [-0.453, 2.732, 11.482], [-10.825, 2.732, 11.482], [-5.639, 0.0, 11.482], [-16.011, 0.0, 11.482], [-5.639, 2.732, 11.482], [-16.011, 2.732, 11.482], [-2.328, 5.375, 11.856], [-12.693, 5.372, 11.885], [-2.328, 2.819, 11.857], [-12.692, 2.813, 11.885], [-6.815, 4.097, 11.958], [-17.168, 4.101, 11.967], [-6.707, 1.365, 12.238], [-17.059, 1.37, 12.233], [-3.302, 1.365, 12.549], [-13.692, 1.362, 12.585], [-8.53, 1.36, 12.595], [-18.895, 1.379, 12.597], [-0.096, 1.368, 12.68], [-10.458, 1.362, 12.712], [-0.372, 4.1, 12.787], [-10.74, 4.094, 12.808], [-2.046, 4.097, 12.858], [-12.427, 4.09, 12.887], [-4.736, 0.088, 13.155], [-15.098, 0.099, 13.185], [-4.736, 2.639, 13.154], [-15.098, 2.646, 13.185], [-7.463, 4.091, 13.387], [-17.847, 4.114, 13.398], [-5.659, 1.363, 13.553], [-16.073, 1.377, 13.587], [-8.433, 5.352, 13.805], [-18.788, 5.398, 13.766], [-8.434, 2.827, 13.81], [-18.788, 2.832, 13.77], [-0.786, 1.364, 14.06], [-11.115, 1.349, 14.131], [-2.427, 1.358, 14.183], [-12.763, 1.343, 14.243], [-2.72, 4.092, 14.272], [-13.07, 4.078, 14.335], [-4.618, 4.095, 14.348], [-15.022, 4.109, 14.384], [-9.815, 4.084, 14.419], [-20.175, 4.101, 14.424], [-6.431, 4.09, 14.665], [-16.827, 4.127, 14.72], [-6.356, 1.357, 14.944], [-16.772, 1.395, 14.98], [-0.455, 0.077, 15.058], [-10.787, 0.047, 15.156], [-0.462, 2.659, 15.058], [-10.803, 2.65, 15.155], [-2.299, -0.008, 15.538], [-12.669, -0.035, 15.582], [-2.307, 2.715, 15.534], [-12.697, 2.687, 15.587], [-7.542, 0.038, 15.466], [-18.013, 0.037, 15.518], [-7.54, 2.675, 15.475], [-17.997, 2.763, 15.536], [-4.174, 5.4, 15.91], [-14.557, 5.398, 15.952], [-4.172, 2.769, 15.908], [-14.556, 2.793, 15.965], [-8.438, 4.09, 16.163], [-19.09, 4.128, 15.954], [-8.606, 1.353, 16.136], [-19.036, 1.4, 16.167], [-5.249, 1.356, 16.447], [-15.673, 1.393, 16.47], [-20.766, 1.375, 16.33], [-10.334, 1.373, 16.476], [-1.815, 1.349, 16.702], [-12.226, 1.297, 16.775], [-2.237, 4.08, 16.745], [-12.604, 4.039, 16.831], [-3.819, 4.083, 16.808], [-14.192, 4.105, 16.923], [-6.43, 0.009, 17.09], [-16.92, 0.106, 17.085], [-6.417, 2.724, 17.079], [-16.876, 2.793, 17.072], [-7.169, 4.099, 17.315], [-16.514, 4.188, 17.558], [-3.493, 9.597, 19.176], [-3.5, 6.864, 19.125], [-5.81, 5.324, 19.223], [-5.834, 8.041, 19.201], [-8.15, 6.505, 19.308], [-10.364, 5.082, 19.097], [-8.172, 9.212, 19.339], [-10.353, 7.798, 18.962], [-12.636, 6.418, 19.044], [-14.945, 4.789, 19.125], [-12.604, 9.129, 19.099], [-14.979, 7.525, 19.2], [-17.397, 5.811, 19.243], [-19.71, 4.316, 19.173], [-17.443, 8.48, 19.284], [-19.729, 7.035, 19.033], [-1.222, 5.596, 19.25], [-1.225, 8.328, 19.252], [-2.314, 9.015, 21.672], [-2.318, 6.287, 21.658], [-4.626, 4.787, 21.562], [-4.621, 7.519, 21.533], [-6.928, 5.974, 21.674], [-9.254, 4.475, 21.688], [-6.923, 8.704, 21.679], [-9.246, 7.205, 21.652], [-11.532, 5.7, 21.56], [-13.82, 4.145, 21.597], [-11.537, 8.433, 21.536], [-13.811, 6.874, 21.562], [-16.125, 5.344, 21.639], [-18.439, 3.792, 21.612], [-16.12, 8.075, 21.661], [-18.435, 6.521, 21.584], [-20.749, 5.035, 21.628], [-20.74, 7.762, 21.606], [-1.061, 3.088, 24.024], [-1.061, 5.82, 24.024], [-3.366, 4.302, 24.024], [-3.366, 7.034, 24.024], [-5.671, 5.517, 24.024], [-7.976, 3.999, 24.024], [-5.671, 8.249, 24.024], [-7.976, 6.731, 24.024], [-10.281, 5.213, 24.024], [-12.586, 3.695, 24.024], [-10.281, 7.945, 24.024], [-12.586, 6.427, 24.024], [-14.891, 4.91, 24.024], [-17.196, 3.392, 24.024], [-14.891, 7.642, 24.024], [-17.196, 6.124, 24.024], [-19.501, 4.606, 24.024], [-19.501, 7.338, 24.024], [-4.134, 8.35, 26.29], [-4.134, 5.618, 26.29], [-6.439, 4.1, 26.29], [-6.439, 6.832, 26.29], [-8.744, 5.314, 26.29], [-11.049, 3.797, 26.29], [-8.744, 8.046, 26.29], [-11.049, 6.528, 26.29], [-13.354, 5.011, 26.29], [-15.659, 3.493, 26.29], [-13.354, 7.743, 26.29], [-15.659, 6.225, 26.29], [-17.964, 4.707, 26.29], [-20.269, 3.189, 26.29], [-17.964, 7.439, 26.29], [-20.269, 5.921, 26.29], [-1.829, 4.404, 26.29], [-1.829, 7.136, 26.29]]}, "structure_relaxed_by_DFT": {"cell_angstrom": [[0.0, 5.464, 0.0], [-20.745, 0.0, 0.0], [0.0, 0.0, 31.79]], "elements": ["Be", "Be", "O", "O", "O", "O", "Be", "Be", "O", "O", "O", "O", "Al", "Al", "Al", "Al", "O", "O", "O", "O", "O", "O", "O", "O", "Al", "Al", "Al", "Al", "Al", "Al", "Al", "Al", "O", "O", "O", "O", "O", "O", "O", "O", "Al", "Al", "Al", "Al", "O", "O", "O", "O", "Be", "Be", "O", "O", "O", "O", "Be", "Be", "Be", "Be", "O", "O", "O", "O", "Be", "Be", "O", "O", "O", "O", "Al", "Al", "Al", "Al", "O", "O", "O", "O", "O", "O", "O", "O", "Al", "Al", "Al", "Al", "Al", "Al", "Al", "Al", "O", "O", "O", "O", "O", "O", "O", "O", "Al", "Al", "Al", "Al", "O", "O", "O", "O", "Be", "Be", "O", "O", "O", "O", "Be", "Be", "Be", "Be", "O", "O", "O", "O", "Be", "Be", "O", "O", "O", "O", "Al", "Al", "Al", "Al", "O", "O", "O", "O", "O", "O", "O", "O", "Al", "Al", "Al", "Al", "Al", "Al", "Al", "Al", "O", "O", "O", "O", "O", "O", "O", "O", "Al", "Al", "Al", "Al", "O", "O", "O", "O", "Be", "Be", "O", "O", "O", "O", "Be", "Be", "Pt", "Pt", "Pt", "Pt", "Pt", "Pt", "Pt", "Pt", "Pt", "Pt", "Pt", "Pt", "Pt", "Pt", "Pt", "Pt", "Pt", "Pt", "Pt", "Pt", "Pt", "Pt", "Pt", "Pt", "Pt", "Pt", "Pt", "Pt", "Pt", "Pt", "Pt", "Pt", "Pt", "Pt", "Pt", "Pt", "Pt", "Pt", "Pt", "Pt", "Pt", "Pt", "Pt", "Pt", "Pt", "Pt", "Pt", "Pt", "Pt", "Pt", "Pt", "Pt", "Pt", "Pt", "Pt", "Pt", "Pt", "Pt", "Pt", "Pt", "Pt", "Pt", "Pt", "Pt", "Pt", "Pt", "Pt", "Pt", "Pt", "Pt", "Pt", "Pt"], "positions_angstrom": [[-4.685, 1.367, 5.5], [-15.057, 1.367, 5.5], [-4.823, 5.427, 5.797], [-15.195, 5.427, 5.797], [-4.823, 2.772, 5.797], [-15.195, 2.772, 5.797], [-7.535, 1.367, 6.229], [-17.907, 1.367, 6.229], [-9.052, 1.366, 6.188], [-19.424, 1.366, 6.188], [-9.594, 4.098, 6.244], [-19.966, 4.098, 6.244], [-0.918, 4.098, 6.787], [-11.29, 4.098, 6.787], [-5.936, 4.099, 6.508], [-16.309, 4.099, 6.508], [-2.63, 4.099, 6.742], [-13.003, 4.099, 6.742], [-2.621, 1.367, 6.972], [-12.994, 1.367, 6.972], [-7.116, 0.022, 6.949], [-17.489, 0.022, 6.949], [-7.116, 2.711, 6.95], [-17.488, 2.711, 6.95], [-9.011, 5.452, 7.374], [-19.384, 5.452, 7.374], [-9.011, 2.744, 7.374], [-19.384, 2.744, 7.374], [-3.685, 5.45, 7.411], [-14.057, 5.45, 7.411], [-3.685, 2.748, 7.412], [-14.057, 2.748, 7.412], [-0.466, 5.404, 7.964], [-10.838, 5.404, 7.964], [-0.466, 2.792, 7.964], [-10.838, 2.792, 7.964], [-4.872, 4.099, 7.986], [-15.244, 4.099, 7.986], [-4.85, 1.367, 8.235], [-15.222, 1.367, 8.235], [-1.513, 1.366, 8.574], [-11.885, 1.366, 8.574], [-6.643, 1.367, 8.639], [-17.016, 1.367, 8.639], [-8.539, 1.366, 8.664], [-18.912, 1.366, 8.664], [-8.842, 4.098, 8.751], [-19.215, 4.098, 8.751], [-0.083, 4.098, 8.95], [-10.455, 4.098, 8.95], [-2.877, 0.082, 9.176], [-13.25, 0.082, 9.176], [-2.877, 2.651, 9.176], [-13.249, 2.651, 9.176], [-5.576, 4.098, 9.389], [-15.948, 4.098, 9.389], [-3.826, 1.367, 9.554], [-14.198, 1.367, 9.554], [-6.537, 5.368, 9.787], [-16.91, 5.368, 9.787], [-6.537, 2.829, 9.787], [-16.91, 2.829, 9.787], [-9.226, 1.366, 10.092], [-19.598, 1.366, 10.092], [-0.539, 1.366, 10.186], [-10.911, 1.366, 10.186], [-0.815, 4.098, 10.292], [-11.187, 4.098, 10.292], [-2.761, 4.098, 10.375], [-13.133, 4.098, 10.375], [-7.964, 4.098, 10.407], [-18.336, 4.098, 10.407], [-4.586, 4.098, 10.731], [-14.959, 4.098, 10.731], [-4.471, 1.366, 10.99], [-14.843, 1.366, 10.99], [-8.955, 0.085, 11.11], [-19.328, 0.085, 11.11], [-8.955, 2.647, 11.11], [-19.328, 2.647, 11.11], [-0.453, 0.0, 11.482], [-10.825, 0.0, 11.482], [-0.453, 2.732, 11.482], [-10.825, 2.732, 11.482], [-5.639, 0.0, 11.482], [-16.011, 0.0, 11.482], [-5.639, 2.732, 11.482], [-16.011, 2.732, 11.482], [-2.324, 5.378, 11.861], [-12.69, 5.373, 11.889], [-2.324, 2.818, 11.862], [-12.688, 2.811, 11.888], [-6.814, 4.096, 11.966], [-17.168, 4.101, 11.972], [-6.706, 1.364, 12.244], [-17.058, 1.371, 12.236], [-3.301, 1.365, 12.541], [-13.689, 1.362, 12.576], [-8.53, 1.358, 12.586], [-18.893, 1.382, 12.584], [-0.093, 1.37, 12.681], [-10.454, 1.362, 12.717], [-0.372, 4.101, 12.787], [-10.741, 4.093, 12.807], [-2.045, 4.098, 12.854], [-12.429, 4.09, 12.883], [-4.733, 0.086, 13.156], [-15.097, 0.101, 13.186], [-4.733, 2.636, 13.157], [-15.096, 2.648, 13.186], [-7.462, 4.087, 13.389], [-17.846, 4.118, 13.392], [-5.658, 1.36, 13.548], [-16.071, 1.381, 13.581], [-8.433, 5.347, 13.809], [-18.79, 5.403, 13.765], [-8.436, 2.824, 13.814], [-18.79, 2.837, 13.77], [-0.784, 1.369, 14.055], [-11.11, 1.349, 14.132], [-2.425, 1.362, 14.184], [-12.759, 1.344, 14.239], [-2.716, 4.096, 14.267], [-13.068, 4.079, 14.333], [-4.613, 4.092, 14.339], [-15.022, 4.111, 14.376], [-9.822, 4.085, 14.408], [-20.177, 4.108, 14.412], [-6.428, 4.084, 14.669], [-16.83, 4.132, 14.721], [-6.356, 1.348, 14.94], [-16.775, 1.405, 14.971], [-0.453, 0.083, 15.052], [-10.783, 0.044, 15.158], [-0.46, 2.664, 15.051], [-10.799, 2.654, 15.157], [-2.29, -0.003, 15.525], [-12.666, -0.033, 15.573], [-2.299, 2.721, 15.521], [-12.699, 2.686, 15.578], [-7.54, 0.028, 15.463], [-18.016, 0.047, 15.504], [-7.541, 2.663, 15.469], [-18.001, 2.771, 15.523], [-4.16, 5.402, 15.906], [-14.558, 5.4, 15.943], [-4.159, 2.775, 15.902], [-14.562, 2.796, 15.954], [-8.418, 4.079, 16.179], [-19.096, 4.136, 15.951], [-8.599, 1.342, 16.141], [-19.038, 1.409, 16.156], [-5.237, 1.354, 16.424], [-15.673, 1.396, 16.451], [-20.761, 1.382, 16.321], [-10.334, 1.382, 16.482], [-1.805, 1.357, 16.697], [-12.229, 1.303, 16.757], [-2.221, 4.086, 16.731], [-12.616, 4.037, 16.828], [-3.808, 4.089, 16.811], [-14.194, 4.11, 16.915], [-6.403, -0.004, 17.086], [-16.929, 0.116, 17.054], [-6.39, 2.706, 17.069], [-16.889, 2.806, 17.061], [-7.132, 4.081, 17.307], [-16.484, 4.205, 17.497], [-3.496, 9.572, 19.156], [-3.497, 6.84, 19.106], [-5.81, 5.296, 19.207], [-5.834, 8.012, 19.187], [-8.149, 6.479, 19.232], [-10.372, 5.049, 19.063], [-8.183, 9.181, 19.292], [-10.366, 7.763, 18.943], [-12.64, 6.366, 19.038], [-14.955, 4.707, 19.095], [-12.606, 9.081, 19.076], [-14.997, 7.44, 19.148], [-17.376, 5.8, 19.204], [-19.701, 4.296, 19.104], [-17.432, 8.468, 19.217], [-19.72, 7.014, 19.009], [-1.223, 5.568, 19.171], [-1.226, 8.306, 19.184], [-2.321, 8.982, 21.595], [-2.329, 6.254, 21.583], [-4.634, 4.769, 21.54], [-4.631, 7.501, 21.512], [-6.948, 5.956, 21.604], [-9.272, 4.461, 21.619], [-6.94, 8.688, 21.617], [-9.266, 7.187, 21.575], [-11.55, 5.678, 21.497], [-13.841, 4.11, 21.545], [-11.544, 8.406, 21.489], [-13.836, 6.843, 21.527], [-16.138, 5.322, 21.577], [-18.453, 3.779, 21.535], [-16.142, 8.054, 21.594], [-18.455, 6.509, 21.531], [-20.756, 5.02, 21.557], [-20.752, 7.746, 21.551], [-1.069, 3.097, 23.941], [-1.069, 5.829, 23.941], [-3.374, 4.311, 23.941], [-3.374, 7.043, 23.941], [-5.679, 5.525, 23.941], [-7.984, 4.007, 23.941], [-5.679, 8.257, 23.941], [-7.984, 6.739, 23.941], [-10.289, 5.222, 23.941], [-12.594, 3.704, 23.941], [-10.289, 7.954, 23.941], [-12.594, 6.436, 23.941], [-14.899, 4.918, 23.941], [-17.204, 3.4, 23.941], [-14.899, 7.65, 23.941], [-17.204, 6.132, 23.941], [-19.509, 4.614, 23.941], [-19.509, 7.346, 23.941], [-4.142, 8.358, 26.208], [-4.142, 5.626, 26.208], [-6.447, 4.108, 26.208], [-6.447, 6.84, 26.208], [-8.752, 5.323, 26.208], [-11.057, 3.805, 26.208], [-8.752, 8.055, 26.208], [-11.057, 6.537, 26.208], [-13.362, 5.019, 26.208], [-15.667, 3.501, 26.208], [-13.362, 7.751, 26.208], [-15.667, 6.233, 26.208], [-17.972, 4.716, 26.208], [-20.277, 3.198, 26.208], [-17.972, 7.448, 26.208], [-20.277, 5.93, 26.208], [-1.837, 4.412, 26.208], [-1.837, 7.144, 26.208]]}, "run_times": ["search of a film's placings with PET-MAD (240 atoms): 330 s on 16 vCPUs (AMD EPYC).", "r²SCAN+rVV10 relaxation of a slab, 5 runs (72 to 240 atoms): 228 to 932 s each on 16 vCPUs (AMD EPYC, Intel Xeon).", "r²SCAN+rVV10 levels of a slab (240 atoms): 462 s on 16 vCPUs (Intel Xeon)."]}